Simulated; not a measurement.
{"material": "amorphous La₀.₈Sc₀.₂O₁.₅ on monolayer MoS₂", "family": "amorphous insulators on monolayer channels", "design": {"channel": "MoS2", "host": "La", "guest": "Sc", "share": 0.2, "nitrogen": 0}, "what": "one periodic stack of partly crystallised La₀.₈Sc₀.₂O₁.₅ and monolayer MoS₂, with two interfaces", "formula": "La32Mo12Sc8H8O64S24", "method": "A stack is periodic, with one perfect trigonal prismatic sheet of 12 formula units between the two faces of a film of the insulator. The film was melted and quenched alone by the learned potential PET-MAD, with every mass set to 25 u, and four hydrogens on each face, which extra anions balance (two H₂O in an oxide). Restraints kept it within 21 Å, the anions apart, and each hydrogen on an anion near its face. That potential, with D3's dispersion, laid the sheet on the film and set the stack's height. Then r²SCAN+rVV10 relaxed its atoms for up to about eight steps at Γ, and r²SCAN at one other k-point lined up the sheet and the film's middle by the potentials at their atoms. The insulator's edges are medians over 6 cells of the glass alone, which PET-MAD quenched and r²SCAN relaxed. They are from PBE0 with 1/ε∞ of exact exchange, in one snapshot of PET-MAD's zero-point and 300 K vibrations. The sheet is cut from the 2H crystal, as r²SCAN+rVV10 relaxes that. Its edges are the free sheet's in HSE06, each moved as spin–orbit coupling moves r²SCAN's. The code is our DFT code, but for the crystal, the spin–orbit shifts and the glass's ε∞, which are VASP's.", "check_against_measurements": {"summary": "This method failed its check, against 20 barriers for holes by photoemission on MoS₂ and WS₂ of one or more layers. A change of insulator was 1.31 eV off (root mean square), where 0.5 was allowed and predicting no change gives 1.28. The values were 1.0 eV off, and the worst, one each of TiO₂ and ZnO, 2.5 eV. Three changes of channel on silica were 0.95 eV off, against 0.57. Six conduction edges by internal photoemission were from 0.4 eV too low to 1.4 eV too high. These figures are from before hydrogen was tethered to the anions in the melt. The channel's gap, which the barrier for electrons subtracts, is unchecked, as are the density, the permittivity and the bonds.", "properties": {}}, "caveats": ["The barriers rest on the dipoles of the film's faces, which the potential and the assumed amount of hydrogen set, and the standard errors leave that out. The potential feels no long-range field, and nothing keeps a film unpolarised. So a stack's barriers are for the film's middle, between faces whose own can differ by 2 eV. An insulator that is grown on a sheet may meet it quite differently, and its screening of the sheet's gap isn't included.", "A stack has a gap if r²SCAN gives it over 0.3 eV at its one k-point. The others are averaged in, and the mean is unsound if they are the majority.", "By our own rule, a cell is partly crystallised if its cations' strongest Bragg peak is over half a perfect crystal's. Glassy ones have 0.15 to 0.4 of it, and some lie between.", "The hybrid's gaps of these glasses can miss those of real films by about 2 eV either way. Silica's is 9.9 eV against a measured 8.9 (Afanas'ev and Stesmans, 2000).", "The quick quench leaves defects in some films, such as molecules of water, or silicon with under four anions."], "this_stack": {"electron_barrier_ev": 3.874, "hole_barrier_ev": -0.636, "r2scan_gap_at_one_k_point_ev": 0.588}, "mean_of_all_stacks": {"electron_barrier_ev": 3.79, "hole_barrier_ev": -0.552, "percent_with_a_gap": 93.333}, "partly_crystallised": true, "strongest_bragg_peak_of_the_cations": 0.759, "closest_pair_across_without_hydrogen": {"atoms": "S–O", "angstrom": 2.94}, "hydrogens_on_no_anion": 0, "oxygens_with_two_or_more_hydrogens": 0, "quench_ps": 15.3, "structure_from_learned_potential": {"lattice_angstrom": [[11.0, 0.0, 0.0], [-5.5, 9.526, 0.0], [0.0, 0.0, 24.362]], "sites_fractional": [["Mo", 0.172, 0.6959, 0.067], ["S", 0.8366, 0.3606, 0.0026], ["S", 0.8353, 0.3604, 0.13], ["Mo", 0.3379, 0.0286, 0.0671], ["S", 0.0053, 0.6957, 0.0029], ["S", 0.0035, 0.6942, 0.1307], ["Mo", 0.173, 0.1948, 0.0675], ["S", 0.8397, 0.8638, 0.003], ["S", 0.8349, 0.86, 0.1296], ["Mo", 0.3397, 0.5268, 0.0657], ["S", 0.0064, 0.1955, 0.0052], ["S", 0.0046, 0.195, 0.1311], ["Mo", 0.5052, 0.8611, 0.0662], ["S", 0.173, 0.5302, 0.0036], ["S", 0.1751, 0.5293, 0.1296], ["Mo", 0.5017, 0.3592, 0.0655], ["S", 0.1716, 0.0286, 0.0034], ["S", 0.1714, 0.0284, 0.1314], ["Mo", 0.6697, 0.6953, 0.0648], ["S", 0.3358, 0.359, 0.0018], ["S", 0.3392, 0.3623, 0.1305], ["Mo", 0.8368, 0.0282, 0.0674], ["S", 0.5036, 0.6944, 0.0011], ["S", 0.5046, 0.6937, 0.1293], ["Mo", 0.6698, 0.1937, 0.0663], ["S", 0.3378, 0.8622, 0.0031], ["S", 0.3394, 0.8617, 0.1307], ["Mo", 0.8371, 0.5277, 0.066], ["S", 0.5032, 0.1924, 0.0024], ["S", 0.5048, 0.1958, 0.1303], ["Mo", 0.0051, 0.8621, 0.067], ["S", 0.6702, 0.5276, 0.0024], ["S", 0.6679, 0.529, 0.1274], ["Mo", 0.0042, 0.3621, 0.0671], ["S", 0.6722, 0.0284, 0.0025], ["S", 0.6701, 0.028, 0.1306], ["O", 0.6217, 0.3798, 0.4284], ["La", 0.7346, 0.8064, 0.6567], ["La", 0.2696, 0.9523, 0.3708], ["O", 0.1397, 0.0682, 0.4501], ["La", 0.4168, 0.8613, 0.639], ["La", 0.4037, 0.4476, 0.698], ["La", 0.6737, 0.8677, 0.5023], ["O", 0.4545, 0.0504, 0.4462], ["La", 0.8453, 0.409, 0.8378], ["Sc", 0.5807, 0.4827, 0.8032], ["O", 0.7168, 0.8017, 0.3393], ["O", 0.7893, 0.0504, 0.4304], ["O", 0.1856, 0.0022, 0.5886], ["O", 0.7307, 0.4882, 0.2425], ["Sc", 0.4098, 0.1813, 0.6033], ["La", 0.2846, 0.6816, 0.2703], ["O", 0.6725, 0.8673, 0.7414], ["O", 0.878, 0.7189, 0.6055], ["O", 0.0117, 0.698, 0.8289], ["La", 0.9201, 0.1079, 0.8821], ["O", 0.1561, 0.2334, 0.8635], ["La", 0.7155, 0.2279, 0.4441], ["La", 0.6907, 0.5191, 0.56], ["O", 0.6539, 0.3511, 0.7743], ["O", 0.6974, 0.609, 0.7387], ["O", 0.5266, 0.7596, 0.4197], ["O", 0.7852, 0.57, 0.344], ["O", 0.7093, 0.2016, 0.3436], ["O", 0.8818, 0.1233, 0.6618], ["La", 0.909, 0.8312, 0.7786], ["O", 0.4149, 0.9073, 0.7863], ["O", 0.3627, 0.2017, 0.353], ["Sc", 0.1742, 0.1716, 0.7901], ["O", 0.6964, 0.5078, 0.8713], ["Sc", 0.4686, 0.7596, 0.7681], ["O", 0.4054, 0.3173, 0.548], ["La", 0.605, 0.343, 0.3225], ["Sc", 0.2965, 0.3539, 0.3475], ["O", 0.5922, 0.6246, 0.5069], ["Sc", 0.0846, 0.8209, 0.6517], ["La", 0.966, 0.6832, 0.276], ["O", 0.4742, 0.5979, 0.8085], ["O", 0.0388, 0.8345, 0.3571], ["O", 0.224, 0.8707, 0.2659], ["La", 0.6444, 0.6831, 0.258], ["Sc", 0.3584, 0.9059, 0.5068], ["O", 0.921, 0.4181, 0.6324], ["O", 0.4671, 0.0459, 0.5679], ["O", 0.0274, 0.4999, 0.2429], ["La", 0.1179, 0.5002, 0.7002], ["O", 0.5229, 0.7949, 0.2644], ["O", 0.3347, 0.2139, 0.6734], ["O", 0.834, 0.8598, 0.8683], ["La", 0.0846, 0.1379, 0.6326], ["O", 0.2719, 0.9062, 0.6948], ["La", 0.2871, 0.6243, 0.4211], ["O", 0.3581, 0.4272, 0.4221], ["O", 0.8971, 0.5896, 0.5085], ["La", 0.7877, 0.4725, 0.6963], ["O", 0.5595, 0.5758, 0.624], ["O", 0.0756, 0.2203, 0.3598], ["O", 0.1794, 0.9873, 0.7874], ["O", 0.903, 0.8651, 0.2568], ["O", 0.4994, 0.4892, 0.3154], ["O", 0.1832, 0.3536, 0.7519], ["O", 0.4105, 0.7631, 0.5186], ["La", 0.6029, 0.9285, 0.3493], ["O", 0.3636, 0.813, 0.352], ["La", 0.7354, 0.1716, 0.6075], ["O", 0.1841, 0.7894, 0.4582], ["La", 0.3813, 0.2371, 0.4585], ["La", 0.0186, 0.8788, 0.5187], ["O", 0.2263, 0.6292, 0.7844], ["La", 0.9414, 0.966, 0.3727], ["La", 0.436, 0.12, 0.7489], ["O", 0.3942, 0.3116, 0.7857], ["O", 0.8524, 0.2624, 0.5231], ["La", 0.0213, 0.2202, 0.473], ["La", 0.0325, 0.5193, 0.5529], ["O", 0.1757, 0.453, 0.5015], ["La", 0.6204, 0.6097, 0.4071], ["O", 0.5879, 0.0859, 0.6878], ["O", 0.9512, 0.397, 0.4192], ["O", 0.2223, 0.4038, 0.6311], ["La", 0.3777, 0.5289, 0.5574], ["Sc", 0.1974, 0.8017, 0.7728], ["La", 0.7852, 0.1135, 0.7482], ["O", 0.6224, 0.3241, 0.6187], ["O", 0.396, 0.6729, 0.6933], ["O", 0.9568, 0.064, 0.7905], ["La", 0.2466, 0.4673, 0.8405], ["O", 0.6432, 0.905, 0.5959], ["O", 0.9828, 0.9248, 0.6848], ["O", 0.7809, 0.1741, 0.8409], ["O", 0.9103, 0.3815, 0.7505], ["O", 0.0261, 0.3972, 0.891], ["O", 0.2428, 0.5002, 0.3299], ["O", 0.0759, 0.61, 0.3399], ["La", 0.9462, 0.6225, 0.4156], ["O", 0.8429, 0.8005, 0.4472], ["La", 0.9819, 0.3595, 0.33], ["O", 0.9491, 0.0409, 0.5421], ["O", 0.0181, 0.6814, 0.7167], ["O", 0.1782, 0.718, 0.606], ["H", 0.251, 0.9352, 0.2356], ["H", 0.9978, 0.4577, 0.2072], ["H", 0.9445, 0.9205, 0.2243], ["H", 0.7247, 0.4514, 0.2061], ["H", 0.028, 0.7364, 0.8654], ["H", 0.6809, 0.5228, 0.909], ["H", 0.0413, 0.4317, 0.9282], ["H", 0.7827, 0.783, 0.8931]]}, "structure_after_r2scan": {"lattice_angstrom": [[11.0, 0.0, 0.0], [-5.5, 9.526, 0.0], [0.0, 0.0, 24.362]], "sites_fractional": [["Mo", 0.1921, 0.7663, 0.0623], ["S", 0.8594, 0.4329, 0.997], ["S", 0.8569, 0.4316, 0.1247], ["Mo", 0.3583, 0.0985, 0.0615], ["S", 0.0259, 0.7669, 0.9978], ["S", 0.0244, 0.7639, 0.1265], ["Mo", 0.1919, 0.2647, 0.0625], ["S", 0.8587, 0.9317, 0.0], ["S", 0.8577, 0.9331, 0.1265], ["Mo", 0.3597, 0.599, 0.0618], ["S", 0.0258, 0.2648, 0.9989], ["S", 0.0256, 0.266, 0.1268], ["Mo", 0.5251, 0.9318, 0.0617], ["S", 0.1933, 0.6008, 0.9986], ["S", 0.1936, 0.5998, 0.1262], ["Mo", 0.5255, 0.4321, 0.061], ["S", 0.1905, 0.0978, 0.998], ["S", 0.1929, 0.0986, 0.1268], ["Mo", 0.691, 0.7655, 0.0621], ["S", 0.3572, 0.4309, 0.9973], ["S", 0.3603, 0.4326, 0.126], ["Mo", 0.8583, 0.0996, 0.0628], ["S", 0.5254, 0.7654, 0.9973], ["S", 0.5249, 0.7656, 0.1261], ["Mo", 0.6912, 0.2652, 0.0606], ["S", 0.3582, 0.9318, 0.9975], ["S", 0.3594, 0.9328, 0.126], ["Mo", 0.8585, 0.5996, 0.0613], ["S", 0.5241, 0.2647, 0.9966], ["S", 0.5252, 0.2653, 0.125], ["Mo", 0.0256, 0.9319, 0.0631], ["S", 0.692, 0.6005, 0.9973], ["S", 0.6913, 0.5992, 0.1255], ["Mo", 0.0257, 0.4325, 0.062], ["S", 0.6921, 0.0978, 0.9972], ["S", 0.6905, 0.0995, 0.126], ["O", 0.6022, 0.359, 0.4291], ["La", 0.725, 0.7661, 0.6599], ["La", 0.2455, 0.9292, 0.3787], ["O", 0.1183, 0.025, 0.4462], ["La", 0.4259, 0.8404, 0.64], ["La", 0.4084, 0.4135, 0.6981], ["La", 0.653, 0.8522, 0.5058], ["O", 0.4249, 0.0309, 0.4556], ["La", 0.8516, 0.3873, 0.8396], ["Sc", 0.5806, 0.4497, 0.8068], ["O", 0.7069, 0.7903, 0.3385], ["O", 0.7675, 0.0322, 0.4339], ["O", 0.226, 0.0139, 0.5628], ["O", 0.691, 0.4562, 0.2376], ["Sc", 0.4201, 0.1618, 0.6013], ["La", 0.2637, 0.6552, 0.2764], ["O", 0.6839, 0.8387, 0.7475], ["O", 0.8754, 0.6813, 0.6122], ["O", 0.017, 0.669, 0.8329], ["La", 0.9255, 0.0679, 0.8844], ["O", 0.1582, 0.2013, 0.8687], ["La", 0.6876, 0.2031, 0.4484], ["La", 0.6823, 0.4917, 0.5599], ["O", 0.6515, 0.3178, 0.78], ["O", 0.6944, 0.5764, 0.7427], ["O", 0.5115, 0.7408, 0.4223], ["O", 0.7593, 0.5488, 0.3406], ["O", 0.6849, 0.1771, 0.3465], ["O", 0.9207, 0.1554, 0.6701], ["La", 0.9108, 0.7973, 0.7798], ["O", 0.4176, 0.8753, 0.7871], ["O", 0.3408, 0.1772, 0.3564], ["Sc", 0.1787, 0.1374, 0.7942], ["O", 0.6987, 0.4842, 0.8764], ["Sc", 0.4732, 0.7295, 0.7683], ["O", 0.4248, 0.3117, 0.55], ["La", 0.5775, 0.3158, 0.3255], ["Sc", 0.2755, 0.3317, 0.3547], ["O", 0.5863, 0.6136, 0.5118], ["Sc", 0.0741, 0.7841, 0.6563], ["La", 0.9412, 0.6534, 0.2731], ["O", 0.4814, 0.5739, 0.8138], ["O", 0.0177, 0.8153, 0.3501], ["O", 0.1915, 0.8242, 0.2514], ["La", 0.6199, 0.6516, 0.2643], ["Sc", 0.3242, 0.8848, 0.5223], ["O", 0.9363, 0.4191, 0.6327], ["O", 0.4872, 0.028, 0.5729], ["O", 0.0145, 0.4681, 0.2402], ["La", 0.1056, 0.4408, 0.7003], ["O", 0.5015, 0.7693, 0.2635], ["O", 0.3341, 0.1758, 0.6725], ["O", 0.8362, 0.8094, 0.8776], ["La", 0.0899, 0.1167, 0.6328], ["O", 0.2675, 0.8676, 0.6961], ["La", 0.2721, 0.6105, 0.4272], ["O", 0.3399, 0.406, 0.4296], ["O", 0.883, 0.5765, 0.5057], ["La", 0.7851, 0.4448, 0.6981], ["O", 0.5601, 0.545, 0.627], ["O", 0.0552, 0.1998, 0.3644], ["O", 0.1826, 0.9537, 0.7898], ["O", 0.8658, 0.8068, 0.2322], ["O", 0.4716, 0.4631, 0.3198], ["O", 0.1806, 0.311, 0.754], ["O", 0.3977, 0.7465, 0.5279], ["La", 0.5863, 0.9102, 0.3511], ["O", 0.346, 0.7971, 0.3541], ["La", 0.7482, 0.1583, 0.6108], ["O", 0.1657, 0.7589, 0.4611], ["La", 0.3538, 0.2054, 0.4653], ["La", 0.0065, 0.8582, 0.5197], ["O", 0.2308, 0.5957, 0.7806], ["La", 0.9263, 0.9479, 0.3802], ["La", 0.4373, 0.0882, 0.7492], ["O", 0.393, 0.2805, 0.789], ["O", 0.8382, 0.2496, 0.5242], ["La", 0.0027, 0.2109, 0.4762], ["La", 0.0302, 0.5239, 0.5512], ["O", 0.1626, 0.4376, 0.507], ["La", 0.6012, 0.5877, 0.4117], ["O", 0.5975, 0.0595, 0.692], ["O", 0.9326, 0.3787, 0.4214], ["O", 0.2293, 0.3722, 0.6334], ["La", 0.3729, 0.5089, 0.5587], ["Sc", 0.1997, 0.7674, 0.7732], ["La", 0.7919, 0.0861, 0.7517], ["O", 0.6296, 0.3034, 0.6226], ["O", 0.4173, 0.6513, 0.6914], ["O", 0.9607, 0.0286, 0.7962], ["La", 0.2491, 0.4376, 0.838], ["O", 0.6553, 0.8884, 0.6026], ["O", 0.9881, 0.9029, 0.6845], ["O", 0.8028, 0.1552, 0.8473], ["O", 0.9067, 0.3528, 0.7536], ["O", 0.0509, 0.4101, 0.8947], ["O", 0.2213, 0.479, 0.3383], ["O", 0.0502, 0.5849, 0.3375], ["La", 0.9238, 0.5997, 0.4132], ["O", 0.8262, 0.7816, 0.4497], ["La", 0.9605, 0.3352, 0.3335], ["O", 0.9543, 0.0367, 0.5465], ["O", 0.01, 0.6577, 0.7218], ["O", 0.1821, 0.7479, 0.5907], ["H", 0.2292, 0.9078, 0.2294], ["H", 0.9892, 0.4194, 0.2056], ["H", 0.9137, 0.9077, 0.2327], ["H", 0.6789, 0.4093, 0.203], ["H", 0.0323, 0.7172, 0.8676], ["H", 0.7368, 0.5706, 0.8975], ["H", 0.0809, 0.4887, 0.9192], ["H", 0.7369, 0.7424, 0.8816]]}, "definitions": "The barrier for holes is the channel's valence edge less the insulator's, and that for electrons is the insulator's conduction edge less the channel's. By our own rule, the glass's valence edge passes over one filled level for every 20 anions, which in oxides usually puts it 0.2 to 0.7 eV under the highest, and with nitrogen can put it further. Its conduction edge passes over up to as many empty levels that are spread over fewer than ten atoms.", "run_times": ["r²SCAN and HSE06 on the channel in our DFT code, 2 runs (3 to 12 atoms): 8 to 30 s each on 16 vCPUs (AMD EPYC, Intel Xeon).", "melt, quench and vibrations of the glass with PET-MAD, 6 runs (100 atoms): 1,864 to 2,225 s each on 4 vCPUs (AMD EPYC).", "r²SCAN relaxation of the glass in our DFT code, 6 runs (100 atoms): 293 to 573 s each on 16 vCPUs (AMD EPYC, Intel Xeon).", "levels of the glass in our DFT code, once with HSE06 and twice with dielectric-dependent PBE0, 6 runs (100 atoms): 297 to 589 s each on 16 vCPUs (AMD EPYC, Intel Xeon).", "melt and quench of the film with PET-MAD, 16 runs (112 atoms): 805 to 1,923 s each on 4 vCPUs (AMD EPYC, Intel Xeon).", "relaxation of the sheet on the film with PET-MAD and D3, 16 runs (148 atoms): 328 to 541 s each on 4 vCPUs (AMD EPYC).", "r²SCAN+rVV10 relaxation of the stack in our DFT code, 15 runs (148 atoms): 87 to 281 s each on 16 vCPUs (AMD EPYC, Intel Xeon).", "r²SCAN+rVV10 relaxation of the stack in our DFT code, with no result as it stopped with an error, 2 runs: 368 to 501 s each on 16 vCPUs (AMD EPYC, Intel Xeon)."]}